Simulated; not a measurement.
{"formula": "Zr", "space_group": "P6_3/mmc", "property": "orbital make-up of the electronic states", "method": {"name": "r²SCAN, with Löwdin's projections of the states", "program": "our DFT code", "known_error": "In our tests on 61 crystals, our DFT code and VASP agreed within 0.05 eV on a centre and 1 point on a share nine times in ten, but another choice of orbitals often changes a share by 10 to 60% of itself, and typically moves a centre by 0.1 eV, or by 0.3 for an early metal's d and 0.7 for a metal's p."}, "notes": ["Our DFT code projects the states on free atoms' orbitals, made orthogonal by Löwdin's method, and our own script averages over energy, so counts and shares are approximate.", "A shell's centre is the mean energy of the middle 80% of its filled states, over all its element's atoms, and its marks are the means around their 10% and 90% points. Its count includes its share of the bonds, so a formally empty shell has one too.", "Energies are from the Fermi level, and states are counted down to −17 eV. A shell may have gaps between its marks, so its centre is a mean and needn't be a level. Weight in a distant band can pull a mark far out, and the centre too.", "Densities of states are of both spins, and are converged to about 5%, except beside narrow peaks and in dips. Those at the Fermi level are averaged over about 0.1 eV, so beside a steep edge they take in its tail.", "The rest of the states lies in shells that aren't named, such as most elements' outer s, or in no orbital, as between the atoms. Most metals' empty p shells aren't projected on, so their neighbours' counts and shares take in part of that weight."], "structure": {"cell": {"a": 3.246, "c": 5.153}, "sites": [["Zr", "2c", "1/3", "2/3", 0.25]], "relaxed_in": "r²SCAN", "starting_structure": "a measured one from the Crystallography Open Database"}, "values": {"filled_shells": {"Zr 4d": {"electrons_per_atom": 3.1, "centre_eV": -1.57, "lower_mark_eV": -2.8, "upper_mark_eV": -0.5}}, "states_at_the_fermi_level_per_eV_per_atom": 0.76, "mean_states_per_eV_per_atom_in_ranges_from_the_fermi_level": {"−1.5 to 0 eV": 1.14, "−0.3 to 0 eV": 0.64, "0 to 0.3 eV": 1.36, "0 to 1.5 eV": 1.65}, "shares_at_the_fermi_level_percent": {"Zr 4d": 89, "the rest": 11}, "states_at_the_fermi_level_per_eV_per_atom_of_its_element": {"Zr 4d": 0.68}}, "ground_state": {"method": "r²SCAN", "program": "our DFT code", "energy_above_hull_meV_per_atom": 12, "magnetic_order": "none"}, "notes_on_the_results": {"notes": ["Within 1.5 eV of the Fermi level the density of states, per eV and atom and averaged over about 0.1 eV, is highest (1.92) at +1.40 eV. Within 1.5 eV of the Fermi level it is lowest (0.49) at −0.35 eV.", "The remaining notes are on the crystal's structure and ground state.", "r²SCAN puts another form of this element lower, and its energy above the hull is measured from that."]}, "run_times": {"this_property": ["Our DFT code, r²SCAN single point with density of states (2 atoms, 1,183 k-points, 6,877-point k-mesh for the density of states): 6 s on 4 vCPUs (AMD EPYC)."]}}